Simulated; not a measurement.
{"formula": "Ca3TaO6", "space_group": "R-3", "property": "surface energy and work function", "of": {"face": "(1 1 -2 0)", "terminations": ["O, with Ca at 0.11 Å beneath it as cut", "O, with 2 Ca at 0.70 Å beneath it as cut"]}, "method": {"name": "r²SCAN on a slab", "program": "dft", "known_error": "In our r²SCAN tests on four faces of Fe and Ni, work functions were 0.25 to 1.0 eV too low, and Fe's mean surface energy matched measurement; other magnets' are untested."}, "notes": ["Those differ slightly, which adds to the error of any difference between the runs, and can by itself fail a check.", "The slab was started in the crystal's magnetic order, and no other was tried at the face.", "The surface stress is rough: in our test on one face of a metal, it went from 0.8 to 1.9 N/m with the mesh and the thickness.", "The cut parts a slightly buckled plane of atoms, and a face that ends in the whole plane can have very different values.", "The cut breaks 14.9 Ca–O (2.30 to 2.45 Å) and 1.7 Ta–O (1.99 Å) bonds per nm², for the two new faces together.", "The slab's two sides differ, so its energy and stress are their means, and any pair of numbers is in the order of the terminations.", "The slab is bare and stoichiometric. A learned potential (PET-OMat) chose its cut and starting positions, from which r²SCAN relaxed it, with its middle held. A reconstruction may have been missed, and no other thickness was tried.", "The values leave out spin–orbit coupling.", "The remaining notes are on the crystal's structure and ground state.", "r²SCAN can give a metal moments that are too large, or that the real one lacks, and can choose the wrong order."], "caution": "Some of these results are doubtful; see the notes after them.", "values": {"mean_surface_energy_J_per_m2": 0.81, "work_function_eV": [5.54, 4.59], "mean_tensile_surface_stress_averaged_over_directions_N_per_m": 0.5, "outer_atoms_move_out_from_slab_middle_A": [{"O": 0.0}, {"O": -0.27}]}, "structure": {"cell": {"a": 9.479, "c": 11.057}, "sites": [["Ca", "18f", 0.0396, 0.2688, 0.206], ["Ta", "3a", 0, 0, 0], ["Ta", "3b", 0, 0, 0.5], ["O", "18f", 0.0259, 0.179, 0.892], ["O", "18f", 0.0284, 0.1905, 0.4038]], "relaxed_in": "r²SCAN", "starting_structure": "a calculated one from the Alexandria database", "slab": {"atoms": 60, "thickness_A": 14.2, "surface_cell": {"a": 6.6, "b": 9.18, "gamma": 92.6}}}, "ground_state": {"method": "r²SCAN", "program": "dft", "energy_above_hull_meV_per_atom": 93, "magnetic_order": "ferromagnetic", "kind_of_order_is_decided_in_this_method": false}, "notes_on_the_results": {"notes": ["Relaxing moves Ca atoms by up to 1.5 Å, so the values are of a face that has rearranged, and may no longer end as it was cut.", "The remaining notes are on the crystal's structure and ground state.", "The magnetic order is undecided, since the lowest states are too close to rank with confidence.", "The crystal's carriers and moments are those of holes in its anions' p bands. A functional without exact exchange spreads such holes too far, and so can a hybrid on the same symmetric structure. A real crystal would probably trap them, on single anions or in bonds between two, and not be a magnetic metal."]}, "run_times": {"this_property": ["The learned potential PET-OMat, first guess at the structure, which DFT may not use (20 atoms): 17 s on 4 vCPUs (AMD EPYC).", "The learned potential PET-OMat, screening and relaxations of candidate slabs, 4 runs: from 76 s (at most 96 atoms, 1 face) to 5.7 min (at most 96 atoms, 12 faces) on 16 vCPUs, summing to 13 min.", "r²SCAN relaxation in a fixed cell (80 atoms, 18 k-points, spin-polarised, cell with vacuum, 9 steps): 21 s on one H100 GPU.", "r²SCAN single point, 3 runs (spin-polarised): from 1.9 min (20 atoms, 792 k-points) to 12 min (80 atoms, 36 k-points, cell with vacuum) on 16 vCPUs (AMD EPYC), summing to 24 min.", "r²SCAN relaxation in a fixed cell (80 atoms, 18 k-points, spin-polarised, cell with vacuum, 18 steps): 2.5 h on 16 vCPUs (AMD EPYC).", "r²SCAN relaxation in a fixed cell, 3 runs (spin-polarised, cell with vacuum): from 5.0 min (40 atoms, 36 k-points, 10 steps) to 8.1 min (40 atoms, 36 k-points, 15 steps) on 16 vCPUs (AMD EPYC), summing to 21 min.", "r²SCAN single point, 5 runs (spin-polarised): from 1.7 min (20 atoms, 756 k-points) to 6.2 min (40 atoms, 81 k-points, cell with vacuum) on 16 vCPUs (AMD EPYC), summing to 20 min.", "Together these used 62 vCPU-hours and 21 s of an H100.", "These runs were for 5 cuts of its faces together."]}}